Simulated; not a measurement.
{"formula": "MnPdTeO6", "space_group": "P-31c", "property": "surface energy and band edges", "of": {"face": "(1 0 -1 0)", "termination": "PdO2 (out of PdTeO4), with TeO2 (out of PdTeO4) at 1.35 Å and Mn2O4 at 2.88 Å beneath it as cut"}, "method": {"name": "r²SCAN+U (U = 1.7 eV on Mn) on a slab, with HSE06 for the band edges that are marked so", "program": "dft"}, "notes": ["The cut isn't flat, but goes round some atoms.", "The cut breaks 8.5 Mn–O (2.20 Å) and 8.5 Pd–O (2.00 Å) bonds per nm², for the two new faces together.", "With a U, the d or f electrons at a face may have several states, and no other was sought.", "The slab is bare and stoichiometric. A learned potential (PET-OMat) chose its cut and starting positions, from which r²SCAN+U relaxed it, with its middle held.", "The values leave out spin–orbit coupling.", "The remaining notes are on the crystal's structure and ground state.", "In our tests on oxides of divalent Mn or Ni, the gap in r²SCAN with a U was mostly too narrow, by up to 1.8 eV.", "r²SCAN+U can choose the wrong magnetic order, or give one to a crystal that really has none."], "caution": "Some of these results are doubtful; see the notes after them.", "values": {"surface_energy_J_per_m2": null, "ionisation_energy_eV": null, "electron_affinity_eV": null}, "structure": {"cell": {"a": 5.121, "c": 9.242}, "sites": [["Mn", "2b", 0, 0, 0], ["Pd", "2c", "1/3", "2/3", 0.25], ["Te", "2d", "2/3", "1/3", 0.25], ["O", "12i", 0.0089, 0.3587, 0.6347]], "relaxed_in": "r²SCAN+U (U = 1.7 eV on Mn)", "starting_structure": "a calculated one from the Alexandria database", "slab": {"atoms": 216, "thickness_A": 26.6, "surface_cell": {"a": 10.24, "b": 10.57, "gamma": 61.0}}}, "ground_state": {"method": "r²SCAN+U", "program": "dft", "energy_above_hull_meV_per_atom": 0, "magnetic_order": "antiferromagnetic"}, "notes_on_the_results": {"notes": ["The slab, or the cell that it's set against, may not have kept the crystal's state of spins and orbitals, since the slab has under a quarter of that cell's gap. So its figures are unreliable, and none is given as a value.", "The remaining notes are on the crystal's structure and ground state.", "A non-collinear magnetic order, of which none was calculated, is likely to be lower."], "on_the_method": {"known_error": "None applies, since it gives no value."}}, "run_times": {"this_property": ["The learned potential PET-OMat, first guess at the structure, which DFT may not use (72 atoms): 13 s on 4 vCPUs (AMD EPYC).", "The learned potential PET-OMat, screening and relaxations of candidate slabs, 6 runs: from 9 s (at most 96 atoms) to 5.7 min (at most 200 atoms, 1 face) on 16 vCPUs, summing to 14 min.", "r²SCAN+U relaxation in a fixed cell, 6 runs (spin-polarised, cell with vacuum): from 6.1 min (216 atoms, 4 k-points, 2 steps) to 15 min (216 atoms, 9 k-points, 9 steps) on 16 vCPUs (Intel Xeon), summing to 53 min.", "r²SCAN+U single point, 12 runs (spin-polarised): from 60 s (72 atoms, 36 k-points) to 13 min (216 atoms, 9 k-points, cell with vacuum) on 16 vCPUs (Intel Xeon), summing to 53 min.", "r²SCAN+U single point with band energies, 4 runs (spin-polarised): from 78 s (72 atoms, 8 k-points, bands at 1 k-point) to 19 min (216 atoms, 9 k-points, bands at 14 k-points, cell with vacuum) on 16 vCPUs (Intel Xeon), summing to 51 min.", "HSE06 single point with band energies (72 atoms, 6 k-points, bands at 3 k-points, spin-polarised): 2.2 min on 32 vCPUs (AMD EPYC).", "HSE06 single point, 3 runs (144 atoms, 4 k-points, spin-polarised, cell with vacuum): 20 to 40 min each on 16 vCPUs (Intel Xeon), summing to 87 min.", "Together these used 70 vCPU-hours.", "These runs were for 3 cuts of its faces together."]}}